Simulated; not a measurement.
{"step": "Mo((CH3)3CNH2)((CH3)3CN)(NH)* → Mo((CH3)3CN)(NH)* + (CH3)3CNH2*", "face": "β-Mo₂N(001)", "about": "Part of a network of reactions for the thermal atomic layer deposition of Mo2N on itself. The slab was cut from the crystal at rev-vdW-DF2's lattice (a = 4.244, c = 7.987 Å), and is 10.3 Å thick, with its lowest 67% of atoms held and Mo and N outermost. In rev-vdW-DF2 it had the lowest surface energy of 12 endings with the film's own formula, of 8 low-index faces that aren't polar, each in its smallest cell. In rev-vdW-DF2's tests of this slab with Cl, CO and an adatom, a finer k-mesh than the energies' moved an energy of adsorption by up to 0.03 eV (1.3%), a wider cell (where the site was the same) by 0.01 eV (0.4%), and more held layers by 0.01 eV (0.6%), where the percentages are of those energies' mean size. In rev-vdW-DF2 3.5% of the bulk crystal's phonon modes are imaginary, down to 125i cm⁻¹, so it may distort, though this slab didn't. By that functional's static energies this ending would take up more N wherever the film is stable, so a lone fragment here binds to a face that would probably be partly covered. Vibrations are taken on a rigid slab, so by the reduced mass the stretch of a bond to one of its N, other than H's, can be a quarter or more too low. The film is taken to be this form of the crystal, though it may grow in another, or be amorphous.", "method": "Plane-wave PAW DFT in our DFT code. rev-vdW-DF2 made the structures and vibrations, from starts that learned potentials proposed, and r²SCAN+rVV10, optB88-vdW and RPBE are single points on those structures. optB88-vdW is close kin to rev-vdW-DF2, so their agreement shows little, and RPBE has no dispersion, so it binds large fragments too weakly. A star marks what is adsorbed. Each fragment is alone in its cell on a clean face, where a film that grows is crowded and rough. Energies are electronic, with no zero-point energy unless they say so. The slab is Mo108N54, with its lowest 108 atoms held, in a cell of 1.62 nm² by 30 Å, with a dipole correction. Its k-mesh is 2×2 shifted for structures and 2×2 shifted for energies, which are extrapolated from a Gaussian smearing of 0.2 eV. Each energy had a search for lower electronic states. rev-vdW-DF2's also tested for a magnet, and the other methods have spin only where it found one. Wavenumbers are with the slab held still, so by the reduced mass the stretch of a bond to one of its atoms is too low, by up to about half where that atom is much the lighter. Reactants and products are each at their lowest found, and apart, from runs that aren't among those timed here. Atoms count as bonded within 1.22 times the sum of their covalent radii plus 0.1 Å, and hollows of different stacking aren't told apart.", "search": "The learned potential PET-MAD began 18 scans and 40 guesses with the bonds half made, and refined the lowest, which it also tried at 24 other places. Another learned potential climbed from 32 copies of the lowest tops. DFT tried 4 of the lowest paths, and a lower one may exist. Moves between sites and conformers are taken to be faster than the step. One calculator jumped between all these structures, which is the likely cause of any warning on its trajectory's energy.", "known_errors": ["Against 15 barriers of small molecules on Ru, Rh, Ir and NiAl, derived from measurements (three are those of functionals that match molecular beams, one of them RPBE), the mean absolute error was 0.41 eV (46% of the mean size) in rev-vdW-DF2, 0.50 (55%) in r²SCAN+rVV10, 0.35 (39%) in optB88-vdW and 0.16 (18%) in RPBE. On average rev-vdW-DF2 put the 7 from the gas 0.56 eV (77%) too low, the 5 splittings on the surface 0.29 eV (31%) too low and the 3 recombinations 0.28 eV (22%) too high. In rev-vdW-DF2, 29 differences between them of over 0.2 eV (0.87 on average) were 58% off, and 86% had the right sign. So rev-vdW-DF2 missed our pass mark (0.2 eV and 25%, with differences under 50% off and 85% right in sign). RPBE met it. Trends between faces are barely tested. No measured case had a halogen, a precursor or a large ligand, or was on Mo or a silicide.", "In all 26 whole reactions that were checked against tabulated enthalpies (of metal halides, carbonyls and RuO₄), all four methods put the way from the gaseous precursor to the film too far uphill, by a mean 1.6 to 1.9 eV a molecule (47% to 57% of the mean size). Their spread doesn't show this error, and how it's shared among the steps is unknown.", "A random 162 steps were searched again on PET-MAD alone, about three times as hard and from another seed. In rev-vdW-DF2 its top was over 0.1 eV lower (about 14% of a typical barrier) in 24, and that much higher in 11. Only 10 of the lower ones were converged saddles that lead to the products, and those were at most 0.5 eV lower.", "As a test of the program alone, VASP made r²SCAN+rVV10 single points on the same structures for 1099 steps of smaller fragments without spin. Its barriers differed from our DFT code's by a mean 0.004 eV (0.6% of their mean size), and by at most 0.03."], "outcome": "The top is a saddle that was converged on DFT's forces, with a negative curvature along its mode. DFT relaxations from its two sides gave the structures before and after it. Those could stop at 0.05 eV/Å, so either may be a shelf and no true minimum.", "reaction_energy_eV": {"rev-vdW-DF2": -0.55, "r²SCAN+rVV10": -0.56, "optB88-vdW": -0.54, "RPBE": -0.52, "range": "0.04 eV, 7% of their mean size (0.02 eV without RPBE)", "signs": "agree"}, "in_rev-vdW-DF2": {"apart": {"Mo((CH3)3CNH2)((CH3)3CN)(NH)*": "Mo to 4 Mo; H to 1 Mo; N to 1 Mo (×2)", "Mo((CH3)3CN)(NH)*": "Mo to 4 Mo; N to 1 Mo (×2)", "(CH3)3CNH2*": "N to 1 Mo"}, "along_the_path": {"before": {"eV_against_the_top_on_the_structures_mesh": -0.47, "parting_Mo1–N15_Å": 2.25, "bonded": "Mo to 3 Mo; N to 1 Mo (×2)"}, "top": {"eV_against_the_top_on_the_structures_mesh": 0.0, "parting_Mo1–N15_Å": 3.16, "bonded": "Mo to 4 Mo; N to 1 Mo (×2)"}, "after": {"eV_against_the_top_on_the_structures_mesh": -0.28, "parting_Mo1–N15_Å": 3.28, "bonded": "Mo to 4 Mo; N to 1 Mo (×3)"}}, "at_the_top": {"bonds_to_the_slab_Å": {"Mo1–Mo(s)": [2.67, 2.73, 2.74, 2.74], "N31–Mo(s)": [2.05], "N32–Mo(s)": [2.05]}, "own_bonds_Å": {"C2–C6": 1.54, "C6–C7": 1.53, "C6–C11": 1.53, "C6–N15": 1.48, "C18–C22": 1.54, "C22–C23": 1.54, "C22–C27": 1.54, "Mo1–N31": 1.93, "C22–N31": 1.46, "Mo1–N32": 1.92}, "bader_charge_e": -0.81, "bader_charges_e": {"Mo1": 0.96, "C2": 0.01, "C6": 0.36, "C7": 0.02, "C11": -0.01, "N15": -1.0, "C18": 0.01, "C22": 0.39, "C23": 0.02, "C27": 0.01, "N31": -1.17, "N32": -1.23}, "work_function_eV": {"clean": 4.16, "with_it": 3.4}, "d_band_centre_of_the_bonded_atoms_when_clean_eV": -0.31, "largest_move_of_a_slab_atom_Å": 0.18, "wavenumbers_cm-1": "83i 39 49 52 65 68 72 77 86 112 138 191 193 206 225 232 240 273 280 283 304 314 326 344 355 361 381 416 417 443 452 469 499 512 589 665 701 734 772 860 876 887 893 904 916 927 943 972 985 1006 1016 1021 1094 1164 1184 1190 1197 1220 1281 1297 1305 1322 1345 1350 1366 1403 1410 1412 1419 1425 1428 1436 1438 1441 1447 1452 1466 1563 2763 2787 2872 2920 2922 2933 2960 2964 2976 2987 2989 2995 2996 3001 3002 3015 3016 3026 3189 3381 3417", "structure_Å": "Mo1 0.00 0.00 1.60; C2 4.89 -0.35 4.20; H3 4.73 0.56 4.80; H4 5.35 -1.11 4.85; H5 5.61 -0.11 3.40; C6 3.57 -0.85 3.60; C7 2.56 -1.18 4.71; H8 1.62 -1.53 4.27; H9 2.96 -1.95 5.38; H10 2.35 -0.28 5.32; C11 3.82 -2.11 2.76; H12 4.60 -1.87 1.99; H13 4.23 -2.93 3.36; H14 2.88 -2.44 2.28; N15 2.95 0.16 2.72; H16 3.61 0.41 1.96; H17 2.77 1.04 3.23; C18 -1.59 3.61 2.83; H19 -1.79 4.26 3.69; H20 -1.47 4.29 1.95; H21 -2.44 2.95 2.66; C22 -0.29 2.80 3.02; C23 0.90 3.76 3.15; H24 0.99 4.38 2.23; H25 1.84 3.21 3.28; H26 0.78 4.45 4.00; C27 -0.42 1.96 4.31; H28 -0.57 2.60 5.19; H29 0.49 1.37 4.47; H30 -1.28 1.28 4.22; N31 -0.08 1.90 1.90; N32 -0.06 -1.90 1.91; H33 -0.32 -2.58 2.62; Mo(s) -2.05 -0.01 -0.22; Mo(s) 1.94 -0.01 -0.23; Mo(s) -0.09 -2.12 -0.13; Mo(s) -0.05 2.09 -0.14"}}, "notes": ["Whatever has over nine atoms other than H is in a wider cell than the rest. Each energy is taken against its own cell's clean slab."], "doubts": ["Some of these results are doubtful; see the notes after them."], "notes_on_the_results": {"doubts": ["Mo((CH3)3CN)(NH)* had the program's warning on its electronic state: density in vacuum."]}, "run_times": ["a search for a fragment's poses with the learned potential PET-MAD (195 atoms): 1,638 s on 16 vCPUs (Intel Xeon).", "a search for a step's saddles with the learned potential PET-MAD (195 atoms): 2,238 s on 16 vCPUs (AMD EPYC).", "rev-vdW-DF2 search for a saddle and its ends in our DFT code, with the learned potential PET-MAD choosing the steps, 2 runs (195 atoms): 2,722 to 37,643 s each on 16 vCPUs (AMD EPYC, Intel Xeon).", "rev-vdW-DF2 relaxation of a slab in our DFT code (162 atoms): 446 s on 16 vCPUs (Intel Xeon).", "rev-vdW-DF2 single point on a slab in our DFT code, with a search for lower electronic states, 3 runs (162 to 195 atoms): 199 to 1,937 s each on 16 vCPUs (AMD EPYC, Intel Xeon).", "r²SCAN+rVV10 single point on a slab in our DFT code, with a search for lower electronic states, 2 runs (162 to 195 atoms): 519 to 650 s each on 16 vCPUs (Intel Xeon).", "optB88-vdW single point on a slab in our DFT code, with a search for lower electronic states, 2 runs (162 to 195 atoms): 121 to 341 s each on 16 vCPUs (AMD EPYC, Intel Xeon).", "RPBE single point on a slab in our DFT code, with a search for lower electronic states, 2 runs (162 to 195 atoms): 101 to 108 s each on 16 vCPUs (AMD EPYC, Intel Xeon).", "searches for saddles and their ends with a learned potential, and not DFT (195 atoms): 30 s on one shared H100.", "rev-vdW-DF2 force constants of an adsorbate by finite differences in our DFT code, 6 runs (195 atoms): 3,453 to 6,452 s each on 16 vCPUs (AMD EPYC, Intel Xeon)."]}